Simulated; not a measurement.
{"formula": "KIO4", "space_group": "I4_1/a", "property": "point defect", "of": {"defect": "O vacancy"}, "method": {"name": "r²SCAN supercell at one k-point, searched from several starting structures in PBEsol, corrected for its size, and set against HSE06's band edges", "program": "VASP 6.6.1, with our DFT code for the band edges and the permittivity, and pydefect 0.10.1 for the correction", "known_error": "Seven anion vacancies' levels were 0.6 eV from measured ones on average; formation energies were 0.5 eV off for Schottky and Frenkel pairs, nearly all in halides, and a like calculation of neutral oxygen vacancies was 0.8 eV off."}, "notes": ["Charges from +2 to 0 were calculated, in a supercell of 60 atoms whose images lie 11.0 Å apart. There, at one mean-value k-point, away from Γ, VASP relaxed five defect structures with PBEsol, and then, with r²SCAN, the best at each charge that the defect held. A relaxation stops, often at its first step in the second functional, once it is predicted to gain under 4 meV more in the first or 8 meV in the second, and that gain is counted. One that runs out of steps may have up to 50 meV left. The size correction (after Kumagai and Oba) uses a static permittivity of 5.4 to 5.9 by axis.", "The remaining notes are on the crystal's structure and ground state.", "The gap in r²SCAN is typically 20 to 30% too narrow, by our tests."], "caution": "Some of these results are doubtful; see the notes after them.", "values": {"host_band_gap_eV": 4.44, "stable_charges": [1, 0], "further_charges_may_be_stable": true, "transition_levels": [{"charges": "+1/0", "above_valence_band_eV": 1.24, "below_conduction_band_eV": 3.2}], "formation_energy_with_fermi_level_at_valence_band_top_eV": {"+1": -1.23, "0": 0.01}, "formation_energy_with_fermi_level_in_mid_gap_eV": 0.01, "growth_for_these_energies": {"chemical_potentials_from_elements_at_0_K_eV": {"O": 0.0}, "in_equilibrium_with": ["the phases into which the crystal would decompose, in its place"]}, "unpaired_electrons": {"+1": 1, "0": 0}, "capture_of_a_carrier": {"charge_before": 1, "captures": "electron", "zero_phonon_line_eV": 3.2, "relaxation_energy_eV": 0.69, "mean_phonon_energy_meV": 45, "huang_rhys_factor": 15.3, "classical_barrier_to_nonradiative_capture_eV": 2.31, "emission_peak_if_radiative_eV": 2.52, "emission_width_at_300_K_eV": 0.49}}, "structure": {"origin_choice": 2, "cell": {"a": 5.746, "c": 12.481}, "sites": [["K", "4a", 0, 0.25, 0.125], ["I", "4b", 0, 0.25, 0.625], ["O", "16f", 0.1334, 0.0314, 0.7046]], "relaxed_in": "r²SCAN", "starting_structure": "a calculated one from the Materials Project"}, "ground_state": {"method": "r²SCAN", "program": "our DFT code", "energy_above_hull_meV_per_atom": 78, "magnetic_order": "none"}, "notes_on_the_results": {"notes": ["Aligned by the mean electrostatic potential, HSE06's valence-band top lies 0.85 eV below r²SCAN's, and its conduction-band bottom 0.45 eV above r²SCAN's, whose gap is 3.14 eV with the supercell's settings. These values leave out spin–orbit coupling, which hardly changes the ground state's gap. Unless it is said below, a deep level stays put while those edges move, so its depth changes by that edge's shift.", "At a charge of +1, with one unpaired electron and 83% of the atoms' spin on four O, its nearest I (at first 1.78 Å away) moves about 0.1 Å outwards. At a charge of 0, its nearest I (at first 1.78 Å away) moves by under 0.05 Å on average.", "By these energies the crystal can't form from I₂ and O₂ at 1000 K and 1 bar (−1.06 eV for I and −1.10 eV for O), so, of the growths that its competing phases allow, the one that needs the least of those gases is taken, whether or not it is the best. These energies put the crystal 73 meV per atom above its competing phases of other formulas, so it is taken as level with them, which narrows the chemical potentials' range or fixes them.", "At a charge of +1 the defect can capture an electron from the conduction-band bottom, which frees 3.20 eV. The atoms then move, by 3.6 amu^½ Å in mass-weighted distance, and give 0.69 eV to phonons, so the emission peaks at 2.52 eV. Of that relaxation, 0.33 eV is the correction for the cell's size, mostly for the ions' polarisation beyond it. The motion and its forces are only those within the cell. By the forces that set off that motion, the phonons' mean energy is 45 meV, and so the Huang–Rhys factor is 15. That makes the band 0.41 eV wide at half its height in the cold, and 0.49 eV at 300 K. The two states' parabolas cross 2.3 eV up, which is the classical barrier to capture without light. Any error in HSE06's gap passes into these energies. Stiff modes rule the phonons' mean energy, so the Huang–Rhys factor is a lower bound. In our tests in GaN, this method's emission peaks were 0.15 to 0.9 eV too low.", "No run was made at a negative charge, since the search stops where PBEsol shows no level of the defect's own for more electrons, so such a state isn't ruled out.", "With the Fermi level at the valence-band top, the formation energy is 0.43 eV at a charge of +2. By these runs that charge is never stable, and in a larger cell the defect may not keep it.", "With the Fermi level less than 1.23 eV above the valence-band top its energy is below zero, so it would form until it had pushed the Fermi level back. No growth is in equilibrium with so unstable a crystal. Its own atoms' chemical potentials are on average 0.07 eV higher than those that are used, and one element's may be many times that, which would shift the formation energies, but not the levels.", "HSE06 often makes so wide a gap too narrow, by a few tenths of an eV or, in the widest, by over 2 eV, so levels may lie further from one edge or both than is given, and one just inside the true gap may be missed. The edges' error also passes into the formation energies of charged states, and of those with a shallow or localised carrier."]}, "run_times": {"this_property": ["Our DFT code, r²SCAN single point (12 atoms, 4×4×4 k-mesh): 11 s on 4 vCPUs (Intel Xeon).", "Our DFT code, HSE06 single point with band energies (12 atoms, 32 k-points, bands at 1 k-point): 17 s on 16 vCPUs (AMD EPYC).", "Our DFT code, r²SCAN single point with band energies (12 atoms, 5×5×5 k-mesh, bands at 4 k-points): 13 s on 4 vCPUs (Intel Xeon).", "Our DFT code, r²SCAN DFPT Γ-point phonons, permittivity and Born charges with their ground state (12 atoms, 4×4×4 k-mesh, further k-points of its own for the field's response): 17 s on 16 vCPUs (AMD EPYC).", "pydefect, finite-size charge corrections, 7 runs: 2 s each on 4 vCPUs (AMD EPYC), summing to 14 s.", "Its runs, timed or not, include those on the perfect crystal, and any on an element, but not those behind its hull of competing phases."]}}